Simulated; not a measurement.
{"formula": "Sc3PtGa2AlGe2", "space_group": "Amm2", "property": "electric field gradients and quadrupole couplings", "method": {"name": "r²SCAN", "program": "dft", "known_error": "These runs use's own PAW data, which differ from the ground state's."}, "notes": ["The gradients are for atoms at rest. Vzz is the tensor's principal value of largest size. A coupling is the size of eQVzz/h, for the isotope's tabulated quadrupole moment Q (Stone, IAEA, INDC(NDS)-0833, 2021). A site's number counts its element's sites in the structure's order.", "Spin–orbit coupling is left out, which can move the gradients at and beside Pt. In our tests it moved some heavy elements' by next to nothing, and Bi's in Bi₂Se₃ by over half.", "We haven't compared a gradient at Pt with measurement, so the known error doesn't cover it."], "caution": "Some of these results are doubtful; see the notes after them.", "structure": {"cell": {"a": 4.053, "b": 11.71, "c": 6.615}, "sites": [["Sc", "2a", 0, 0, 0], ["Sc", "4d", 0, 0.2091, 0.3799], ["Pt", "2a", 0, 0, 0.5795], ["Ga", "4e", 0.5, 0.1233, 0.7025], ["Al", "2b", 0.5, 0, 0.3482], ["Ge", "4e", 0.5, 0.1636, 0.0873]], "relaxed_in": "r²SCAN", "starting_structure": "a calculated one from the Open Quantum Materials Database"}, "values": {"sites": {"Sc1": {"Vzz_1e21_V_per_m2": 0.34, "asymmetry": 0.7, "isotope": "45Sc", "quadrupole_coupling_size_MHz": 1.81, "highest_NQR_line_MHz": 0.368}, "Sc2": {"Vzz_1e21_V_per_m2": -0.67, "asymmetry": 0.95, "isotope": "45Sc", "quadrupole_coupling_size_MHz": 3.58, "highest_NQR_line_MHz": 0.693}, "Pt": {"Vzz_1e21_V_per_m2": 3.43, "asymmetry": 0.67, "Vzz_axis": "along b"}, "Ga": {"Vzz_1e21_V_per_m2": -5.53, "asymmetry": 0.42, "isotope": "69Ga", "quadrupole_coupling_size_MHz": 22.9, "highest_NQR_line_MHz": 11.8}, "Al": {"Vzz_1e21_V_per_m2": -2.33, "asymmetry": 0.45, "isotope": "27Al", "quadrupole_coupling_size_MHz": 8.27, "highest_NQR_line_MHz": 2.39}, "Ge": {"Vzz_1e21_V_per_m2": -8.69, "asymmetry": 0.39, "isotope": "73Ge", "quadrupole_coupling_size_MHz": 41.2, "highest_NQR_line_MHz": 6.78}}}, "ground_state": {"method": "r²SCAN", "program": "dft", "energy_above_hull_meV_per_atom": 10, "magnetic_order": "none"}, "notes_on_the_results": {"notes": ["By Löwdin's projections in the DFT code, Pt's d orbitals hold 8.96 electrons, and dxy + dx²−y² − (dxz + dyz)/2 − dz² is −0.03, with z along the axis of Vzz. These counts move charge from anions to cations, so they compare only between sites with like neighbours, and to about 0.03 electron. A positive imbalance makes Vzz more positive, but uneven p orbitals, which aren't counted, often outweigh it.", "The gradient at Pt is what is left of large parts that cancel.", "At Sc1, Sc2, Ga, Al and Ge, a coarser mesh of k-points may change the gradient by up to a quarter, or by 0.04 × 10²¹ V/m² where it is small.", "Where the asymmetry is near 1, Vzz's sign and axis say little."]}, "run_times": {"this_property": ["r²SCAN single point with electric field gradients (9 atoms, 2,560 k-points): 55 s on 4 vCPUs (AMD EPYC).", "r²SCAN single point with electric field gradients on a coarser k-mesh as a check (9 atoms, 1,152 k-points): 83 s on 4 vCPUs (Intel Xeon).", "r²SCAN single point (9 atoms, 540 k-points): 38 s on 4 vCPUs (AMD EPYC).", "Together these used 12 vCPU-minutes."]}}